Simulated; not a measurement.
{"formula": "YCo3B2", "space_group": "P6/mmm", "property": "relaxed structure and ground state", "method": {"name": "rev-vdW-DF2", "program": "VASP 6.6.1", "in_general": "The crystal is relaxed with density functional theory in VASP, a plane-wave PAW code, using rev-vdW-DF2, a nonlocal van der Waals functional, with spin. DFT starts from a learned potential's guess (PET-MAD or PET-OMat) where that lies near the starting structure, and from the starting structure too where the guess goes far. A few collinear magnetic orders are tried wherever a moment survives, and the relaxation keeps the starting symmetry unless such an order lowers it. All this is at 0 K, for perfectly ordered crystals, without zero-point energy, spin–orbit coupling or a Hubbard U. VASP gives the energies, forces and stresses, and our own optimiser moves the atoms and the cell, with the stress corrected for the finite cutoff."}, "structure": {"cell": {"a": 4.968, "c": 3.017}, "sites": [["Y", "1a", 0, 0, 0], ["Co", "3g", 0.5, 0, 0.5], ["B", "2c", "1/3", "2/3", 0]], "relaxed_in": "rev-vdW-DF2", "starting_structure": "a measured one from the Crystallography Open Database", "before_relaxation": {"space_group": "P6/mmm", "cell": {"a": 5.051, "c": 3.035}, "sites": [["Y", "1a", 0, 0, 0], ["Co", "3g", 0.5, 0, 0.5], ["B", "2c", "1/3", "2/3", 0]]}}, "values": {"volume_Å3_per_atom": 10.75, "density_g_per_cm3": 7.4, "formation_energy_eV_per_atom": -0.527, "band_gap_eV": 0.0, "magnetic_order": "none"}, "measured": ["Measured at an unlisted temperature: a = 5.051 Å and c = 3.035 Å (Ido et al., Journal of Applied Physics, 1994; COD 1510628). The relaxed volume is 3.8% smaller."], "notes_on_the_results": {"notes": ["Relaxed YCo₃B₂: space group P6/mmm, 6 atoms in the primitive cell, 10.75 Å³ per atom, 7.40 g/cm³", "Neighbours: Y has 6 B at 2.87 Å, 12 Co at 2.91 Å and 2 Y at 3.02 Å. Co has 4 B at 2.08 Å, 4 Co at 2.48 Å and 4 Y at 2.91 Å. B has 6 Co at 2.08 Å and 3 Y at 2.87 Å [BCo₆Y₃ tricapped trigonal prism].", "Formation energy: −0.527 eV per atom, from hcp Y (space group P6_3/mmc), ferromagnetic hcp Co (space group P6_3/mmc) and α-rhombohedral B (space group R-3m).", "Magnetism: no moments. No lower state came from starting with parallel or opposed spins.", "Band gap (rev-vdW-DF2): none, so it is a metal. The density of states at the Fermi level, averaged over about 0.1 eV, is 0.50 per eV per atom."]}, "run_times": {"this_calculation": ["VASP, rev-vdW-DF2 single point, 14 runs: from 24 s (6 atoms, 588 k-points, light settings) to 3.8 min (12 atoms, 264 k-points, spin-polarised, light settings) on 16 vCPUs, summing to 18 min.", "The learned potential PET-OMat, finite-difference Hessian to precondition DFT's relaxation, 2 runs (6 atoms): 8 to 9 s each on 4 vCPUs (Intel Xeon).", "VASP, rev-vdW-DF2 relaxation, 2 runs (6 atoms): 2.2 min (360 k-points, 5 steps) and 2.4 min (832 k-points, 3 steps) on 16 vCPUs (AMD EPYC).", "VASP, rev-vdW-DF2 single point with band energies (6 atoms, 832 k-points, bands at 168 k-points): 1.7 min on 16 vCPUs (AMD EPYC).", "Together these used 6.6 vCPU-hours."]}}